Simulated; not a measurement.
{"property": "migration barrier, by several methods", "host": "In2O3", "host_structure": "bixbyite", "defect": "interstitial F", "charge": -1, "unpaired_electrons": 0, "definition": "The highest point of the lowest path that was found on which the guest can travel without end in at least one direction, counted from the defect's lowest form (a form is a relaxed local minimum), at a fixed charge and spin. As for diffusion in equilibrium, the path needn't pass through that form, though a guest that starts there has to get out of it first. The guest may take a host atom's site while that atom stays beside it (within 3.3 Å for the lowest form, unless the path has a lower one, and about 4.7 Å on the way, or 0.3 Å more in the larger cell). It leaves out the energy to form the defect, and any trapping at others. That path is r²SCAN's, for travel in all three dimensions. A rough first look in r²SCAN tried the charges +1 and −1. This one was taken as the lowest of those over part of the gap. It needn't be the stable one at a given Fermi level.", "in_every_method": "The structures are r²SCAN's, in fixed supercells on the host's r²SCAN lattice, and the other methods' values are at those. A method shares the doubts of those that it builds on. There is no zero-point, thermal or spin–orbit term, and the two functionals have no added dispersion term. The values are for supercells with no spin polarisation, and a state with opposite moments on two parts of the defect can be lower. A charged cell has a uniform background, and no correction, which would nearly cancel in a barrier.", "check_against_measurements": "The only measured barriers of interstitials in oxides were of H, Li and He in TiO₂, SnO₂ and In₂O₃. The methods agreed far better with each other than with those. The search can miss a lower form or path, which no later method would mend, and a measured barrier can include trapping or be along a harder direction.", "methods": [{"method": "r²SCAN", "program": "dft", "how": "Plane-wave PAW DFT, on the host's r²SCAN lattice, with the supercell fixed and all atoms free. Forms were relaxed from many starts and joined by climbing-image elastic bands, in r²SCAN at 420 eV, in 80 sites with one mean-value k-point. The search then went on from its low forms and hops in 320 sites with one mean-value k-point. In all it took 85 relaxations and 39 bands in r²SCAN. r²SCAN's barrier is from single points on the deciding structures, at 520 eV with 2×2×2 k-points. Those runs were made earlier, and aren't among the times below.", "known_error": "It missed 5 measured barriers in oxides by 0.42 eV on average (at worst 1.16 too low).", "barrier_eV": 1.77}, {"method": "HSE06", "program": "dft", "how": "r²SCAN's value, plus the change from r²SCAN to HSE06 in self-consistent single points, in 80 sites at 520 eV with one mean-value k-point.", "known_error": "It missed 5 measured barriers in oxides by 0.44 eV on average (at worst 1.17 too low).", "barrier_eV": 1.78}, {"method": "RPA+ on r²SCAN's orbitals", "program": "dft", "how": "r²SCAN's value, plus the change from r²SCAN to exact exchange with random-phase correlation and a local short-range correction, evaluated once on r²SCAN's orbitals. That is for the whole cell of 80 sites at 500 eV, without the cores' correlation, at the one k-point (½, ½, 0).", "known_error": "It missed 5 measured barriers in oxides by 0.47 eV on average (at worst 1.16 too low). Another k-point moved its change by up to 0.24 eV in a test with a small gap, and by 0.03 or less in four others.", "barrier_eV": 1.79, "each_run_with_its_scf": ["22.7 minutes on 32 vCPUs, with 22 GiB", "20.7 minutes on 32 vCPUs, with 22 GiB"]}, {"method": "RPA+ on HSE06's orbitals", "program": "dft", "how": "HSE06's value, plus the change from HSE06 to exact exchange with random-phase correlation and a local short-range correction, evaluated once on HSE06's orbitals. That is for the whole cell of 80 sites at 500 eV, without the cores' correlation, at the one k-point (½, ½, 0).", "known_error": "It missed 5 measured barriers in oxides by 0.47 eV on average (at worst 1.16 too low). Other k-points moved its change by up to 0.05 eV in five hops in Si and Ge.", "barrier_eV": 1.8, "each_run_with_its_scf": ["23.5 minutes on 32 vCPUs, with 27 GiB", "23.5 minutes on 32 vCPUs, with 27 GiB"]}, {"method": "CCSD(T) embedded in RPA+", "program": "dft", "how": "The value in RPA+ on HSE06's orbitals, plus the change when coupled cluster with singles, doubles and perturbative triples replaces it for a region around the defect, in the same cell and at the same k-point. It keeps about 8 to 11 virtual natural orbitals for each occupied one, with an MP2 correction for more. The rest of the crystal stays in RPA+.", "known_error": "It missed 5 measured barriers in oxides by 0.46 eV on average (at worst 1.13 too low). A larger region or more virtual orbitals moved it by up to 0.03 eV in five simple closed-shell hops.", "why_null": "It wasn't run, since a region of whole shells, with all the nearest neighbours of the atoms that change, would have over about 48 occupied orbitals, the limit that was set for these machines' memory.", "barrier_eV": null}], "structures": {"about": "r²SCAN's places in the smaller cell, in Å, of the atoms near the change, at the minimum and then at the saddle, where like atoms are paired by nearness. The saddle needn't lie beside the minimum, so the arrows needn't show a single hop, and an atom's periodic image may be nearer to the guest than the place that is shown.", "unit_cell_ang": [[10.157, 0.0, 0.0], [0.0, 10.157, 0.0], [0.0, 0.0, 10.157]], "supercell_ang": [[0.0, 10.157, 0.0], [10.157, 0.0, 0.0], [0.0, 0.0, -10.157]], "atoms": ["F 0.00 0.00 0.00 → -1.20 -1.47 0.73", "In -1.43 -1.43 -1.43 → -1.49 -1.51 -1.44", "In 0.99 -1.44 1.35 → 0.99 -1.52 1.37", "In 1.35 0.99 -1.44 → 1.37 1.02 -1.49", "In -1.45 1.35 0.99 → -1.54 1.37 1.05", "In -1.51 -3.69 1.04 → -1.40 -3.69 1.00", "O -0.05 -2.55 -0.15 → 0.37 -2.83 -0.16", "O -2.55 -0.15 -0.05 → -2.68 0.00 -0.13", "O -0.65 -0.13 2.34 → -0.54 0.00 2.34", "O 2.34 -0.64 -0.13 → 2.11 -0.53 -0.15", "O -0.14 2.34 -0.64 → -0.19 2.10 -0.53", "O -2.82 -2.91 -0.54 → -2.83 -2.95 -0.56", "O -0.16 -0.05 -2.55 → -0.18 -0.12 -2.41", "O -2.94 -2.49 2.25 → -2.99 -2.48 2.26", "O -0.17 -2.91 2.60 → -0.16 -2.91 2.67", "In -4.04 -1.51 0.69 → -4.03 -1.49 0.68", "In -1.52 -1.52 3.62 → -1.53 -1.48 3.56"]}, "run_times": ["r²SCAN single point, in the DFT code, 2 runs (81 atoms): 10 to 12 s each on 16 vCPUs (AMD EPYC).", "HSE06 single point, in the DFT code, 2 runs (81 atoms): 41 s each on 16 vCPUs (AMD EPYC).", "RPA+ single point on r²SCAN's orbitals, in the DFT code, 2 runs (81 atoms): 1,245 to 1,364 s each on 32 vCPUs (AMD EPYC).", "RPA+ single point on HSE06's orbitals, in the DFT code, 2 runs (81 atoms): 1,409 to 1,414 s each on 32 vCPUs (AMD EPYC)."]}